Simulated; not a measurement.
{"formula": "SnHPO3", "space_group": "Cc", "property": "Seebeck coefficient against doping and temperature", "of": {"carriers": "holes"}, "method": {"name": "Boltzmann equation at a constant relaxation time, on r²SCAN's bands with spin–orbit coupling and without rVV10", "program": "The DFT code and BoltzTraP2 26.3.1", "known_error": "In our only tests with gaps over 1 eV in r²SCAN, on three oxides and TiCoSb, whose gaps reach 2.2 eV, it fell short of all 14 measured coefficients, typically by a third."}, "notes": ["BoltzTraP2 interpolated the bands from 375 k-points that symmetry leaves distinct, and misses further points near the edges by about 1 meV.", "Each mass is that of one parabolic band with as many holes and the same conductivity or Seebeck coefficient.", "The values without an axis are for grains of all orientations side by side. In so low a symmetry the axes are the conductivity's principal ones, which are found anew at each doping and temperature.", "While one sign of carrier conducts, the coefficient depends on how the relaxation time changes with energy, and not on its length. The second set of values has scattering in proportion to the density of states, which in doped crystals missed measurements by more, nearly always falling short, and sometimes had the wrong sign.", "The highest power factor is sought among the dopings of 10¹⁷ to 10²¹ per cm³ that give the coefficient the carriers' own sign, and leave the Fermi level within 0.5 eV of the gap.", "Doping only moves the Fermi level in the static crystal's bands, which is crude at 10²¹ per cm³. Phonon drag and polarons are left out, and whether the crystal can be so doped or so heated isn't calculated.", "The remaining notes are on the crystal's structure and ground state.", "The gap in r²SCAN+rVV10 is typically 20 to 30% too narrow, by our tests."], "structure": {"cell": {"a": 7.053, "b": 12.112, "c": 4.649, "beta": 122.48}, "sites": [["Sn", "4a", 0, 0.1333, 0], ["H", "4a", 0.055, 0.44, 0.5662], ["P", "4a", 0.3983, 0.1381, 0.8413], ["O", "4a", 0.0363, 0.2803, 0.2772], ["O", "4a", 0.2231, 0.0745, 0.5239], ["O", "4a", 0.2953, 0.1937, 0.0248]], "relaxed_in": "r²SCAN+rVV10", "starting_structure": "a measured one from the Crystallography Open Database"}, "values": {"net_doping_per_cm3": [1e+18, 1e+19, 1e+20, 1e+21], "seebeck_coefficient_microvolt_per_K": {"300 K": [580, 382, 191, 53], "600 K": [662, 464, 269, 99], "900 K": [711, 512, 316, 133]}, "seebeck_coefficient_with_scattering_by_density_of_states_microvolt_per_K": {"300 K": [542, 345, 156, 20], "600 K": [617, 419, 224, 53], "900 K": [662, 464, 267, 86]}, "seebeck_coefficient_by_axis_microvolt_per_K": {"best conducting": {"300 K": [578, 380, 188, 49], "600 K": [658, 460, 264, 92], "900 K": [703, 505, 308, 123]}, "second": {"300 K": [576, 378, 186, 48], "600 K": [655, 457, 262, 95], "900 K": [705, 506, 310, 133]}, "third": {"300 K": [622, 424, 228, 76], "600 K": [711, 513, 316, 134], "900 K": [759, 561, 363, 168]}}, "conductivity_over_relaxation_time_1e18_per_ohm_m_s": {"300 K": [0.021, 0.21, 2.0, 17], "600 K": [0.019, 0.19, 1.8, 16], "900 K": [0.017, 0.17, 1.6, 14]}, "conductivity_over_relaxation_time_by_axis_1e18_per_ohm_m_s": {"best conducting": {"300 K": [0.039, 0.39, 3.8, 30], "600 K": [0.034, 0.34, 3.4, 27], "900 K": [0.029, 0.29, 2.9, 24]}, "second": {"300 K": [0.019, 0.19, 1.9, 14], "600 K": [0.016, 0.16, 1.6, 13], "900 K": [0.014, 0.14, 1.4, 12]}, "third": {"300 K": [0.0044, 0.044, 0.48, 6.7], "600 K": [0.0056, 0.057, 0.58, 6.8], "900 K": [0.0063, 0.063, 0.63, 6.7]}}, "fermi_level_below_the_valence_band_top_eV": {"300 K": [-0.12, -0.05, 0.02, 0.17], "600 K": [-0.28, -0.16, -0.03, 0.15], "900 K": [-0.47, -0.29, -0.11, 0.12]}, "conductivity_mass_in_electron_masses": {"300 K": [1.3, 1.4, 1.4, 1.7], "600 K": [1.5, 1.5, 1.5, 1.8], "900 K": [1.7, 1.7, 1.7, 2.0]}, "seebeck_mass_in_electron_masses": {"300 K": [2.0, 2.0, 1.9, 1.8], "600 K": [1.9, 1.9, 1.8, 1.8], "900 K": [1.8, 1.8, 1.8, 1.7]}, "highest_power_factor_over_relaxation_time_1e10_W_per_m_K2_s": {"300 K": 7.8, "600 K": 18, "900 K": 26}, "doping_at_that_power_factor_per_cm3": {"300 K": 2e+20, "600 K": 4e+20, "900 K": 6e+20}, "seebeck_coefficient_at_that_power_factor_microvolt_per_K": {"300 K": 153, "600 K": 157, "900 K": 167}, "gap_of_these_bands_eV": 3.77}, "ground_state": {"method": "r²SCAN+rVV10", "program": "dft", "energy_above_hull_meV_per_atom": 6, "magnetic_order": "none"}, "notes_on_the_results": {"notes": ["The bands have a gap of 3.77 eV, against a gap of 3.82 eV without spin–orbit coupling.", "Within 0.3 eV of their top, the valence bands have maxima at Γ (one valley)."]}, "run_times": {"this_property": ["r²SCAN single point, 2 runs (12 atoms): 9 s (60 k-points) and 21 s (216 k-points) on 4 vCPUs (AMD EPYC).", "r²SCAN single point with band energies (12 atoms, 60 k-points, bands at 119 k-points): 11 s on 16 vCPUs (AMD EPYC).", "r²SCAN single point with band energies, 2 runs (12 atoms, 60 k-points): 11 s (bands at 17 k-points) and 14 s (bands at 32 k-points) on 4 vCPUs (AMD EPYC).", "r²SCAN+SOC single point with band energies, 3 runs (12 atoms, 60 k-points): from 11 s (bands at 48 k-points) to 69 s (bands at 293 k-points) on 16 vCPUs (AMD EPYC), summing to 1.7 min.", "BoltzTraP2, band interpolation and Boltzmann transport (12 atoms, 8 bands, 375 irreducible k-points): 8 s on 4 vCPUs (AMD EPYC).", "BoltzTraP2, band interpolation and search for valleys (12 atoms, 8 bands, 375 irreducible k-points): 5 s on 4 vCPUs (AMD EPYC).", "Together these used 35 vCPU-minutes."]}}